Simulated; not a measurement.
{"material": "amorphous Zr₆₂Ni₃₈", "nominal_atomic_percent": {"Ni": 38.0, "Zr": 62.0}, "how_its_cells_were_made": "The learned potential PET-MAD-S 1.6 cooled 6 melts of about 100 atoms (starting temperature 1900 to 2300 K) at 15 to 18 K/ps, with its pressure corrected to DFT's, to 45% of their starting temperature, and then to 300 K in a few ps. VASP, in r²SCAN at one k-point, without spin, then relaxed each glass's atoms and volume at 0 K. So fast a quench leaves more disorder than a real glass has, and the composition may really crystallise or unmix.", "cell": "Number 1 of 6. One cell's values scatter about the glass's.", "atoms_in_the_cell": {"Ni": 38, "Zr": 62}, "structure": {"method": "A learned potential's quench, relaxed in r²SCAN by VASP.", "cubic_cell_side_angstrom": 12.2, "positions_angstrom": {"Ni": [[1.66, 1.53, 9.9], [10.37, 9.0, 5.19], [3.52, 10.24, 1.61], [6.94, 0.87, 8.63], [0.23, 6.57, 2.36], [4.94, 4.96, 3.03], [1.1, 4.07, 2.1], [4.44, 11.11, 10.29], [10.3, 2.8, 11.74], [9.0, 4.49, 3.06], [0.42, 8.39, 9.97], [3.83, 9.56, 8.43], [3.85, 5.55, 8.1], [0.62, 0.05, 11.76], [2.06, 0.13, 4.36], [8.17, 8.82, 8.88], [9.22, 9.55, 11.12], [1.86, 8.3, 1.7], [1.59, 1.49, 1.91], [8.33, 2.17, 10.41], [11.95, 8.97, 2.99], [3.76, 2.87, 10.88], [1.41, 8.91, 7.72], [11.03, 10.63, 0.77], [5.31, 8.93, 6.17], [8.3, 9.46, 3.96], [6.96, 10.47, 10.48], [5.91, 6.41, 6.57], [4.02, 1.48, 5.48], [6.03, 0.17, 4.75], [9.1, 7.16, 0.56], [6.14, 3.47, 11.91], [3.67, 3.1, 7.29], [10.85, 3.08, 2.14], [5.87, 1.27, 1.17], [7.05, 8.07, 2.06], [4.81, 8.77, 10.76], [0.32, 5.99, 10.71]], "Zr": [[7.72, 4.75, 5.32], [8.96, 11.47, 8.9], [10.94, 4.31, 9.64], [10.28, 6.0, 6.2], [6.14, 2.73, 3.48], [6.33, 1.92, 6.47], [2.58, 5.96, 3.37], [7.09, 7.91, 11.5], [8.12, 4.81, 10.94], [10.79, 5.21, 0.68], [5.79, 7.54, 8.7], [0.33, 7.51, 5.06], [0.77, 10.4, 5.64], [5.97, 1.1, 10.92], [2.83, 7.35, 9.64], [2.15, 4.08, 9.32], [8.74, 12.15, 11.79], [11.73, 8.22, 0.46], [3.69, 11.16, 6.11], [2.42, 9.61, 11.63], [10.5, 11.04, 3.69], [1.93, 5.94, 0.26], [0.3, 6.55, 8.1], [5.82, 7.13, 4.1], [4.48, 7.67, 1.23], [8.86, 2.51, 7.94], [6.1, 10.64, 8.02], [10.76, 9.07, 7.63], [1.11, 11.1, 2.05], [7.1, 5.52, 1.6], [11.31, 3.14, 6.75], [1.6, 1.46, 6.99], [1.63, 4.75, 6.18], [1.71, 11.17, 8.91], [2.64, 2.86, 3.94], [3.98, 3.34, 1.22], [7.92, 8.19, 6.3], [11.15, 12.17, 6.99], [5.87, 10.0, 3.77], [4.07, 0.26, 2.82], [10.97, 0.87, 1.3], [11.59, 4.66, 3.92], [5.76, 10.71, 0.53], [4.62, 4.55, 5.59], [11.44, 10.54, 10.43], [4.79, 5.53, 11.17], [7.66, 0.06, 2.66], [8.27, 11.49, 5.82], [9.67, 7.21, 3.28], [10.06, 7.3, 10.15], [8.27, 5.66, 8.21], [4.01, 0.99, 8.69], [9.22, 2.18, 4.44], [11.21, 1.35, 9.77], [12.14, 1.47, 4.21], [3.06, 0.48, 11.93], [8.31, 2.73, 1.15], [5.76, 3.84, 8.89], [2.94, 9.11, 3.79], [8.82, 9.66, 1.47], [3.24, 7.59, 6.46], [0.84, 2.91, 12.05]]}}, "density": {"method": "The volume that VASP's r²SCAN gave after the learned potential's quench.", "known_error": "Against 31 measured amorphous metals it was 3% high on average, and its root-mean-square error in a change was 9%.", "g_per_cm3": 7.21}, "resistivity": {"method": "Calculated by the Kubo–Greenwood formula, in r²SCAN without spin, by our plane-wave PAW DFT code, at 500 eV on a shifted 3×3×3 mesh. The formula's delta function is broadened to a half-width of 0.1 eV at 1/e of its height. The conductivity is averaged over the axes. The structure is VASP's relaxed one, with no thermal motion, so the temperature enters only by the Fermi function. Spin–orbit coupling, localisation beyond the cell, and a real sample's impurities, voids and surfaces are left out.", "known_error": "It narrowly missed our bar on 93 measured amorphous metals with under 40% of Mn, Fe and Co. It was about 10% low on average, and the root-mean-square error of the logarithm was 26% (32% among films), against 53% for one constant. By a split made afterwards, the 71 that are based on transition metals give 21% against 28%, with 83% of clearly different pairs in the right order, where our bar is 85%. All ten that measure over 300 µΩ cm came out at 0.4 to 0.7 of that. Only one of the 93 held nitrogen, and none was a boride or phosphide of an early transition metal.", "at_300_k_microohm_cm": 166.0, "at_other_broadenings_microohm_cm": {"0.05 eV": 165.0, "0.2 eV": 160.0, "0.4 eV": 159.0}, "notes_on_the_results": {"cautions": ["Among the checked alloys that were calculated at 100 to 200 µΩ cm, one constant did as well as this method (22%), so a small difference from another such alloy may not be real."]}}, "density_of_states": {"method": "Our sums over the same levels, in r²SCAN without spin, by our plane-wave PAW DFT code, each broadened by exp(−x²/s²) with s = 0.15 eV, and counting both spins.", "known_error": "It wasn't checked against measurements. A measured Sommerfeld coefficient is larger than the bare one, by the electrons' coupling to vibrations and spins.", "at_the_fermi_level_per_ev_and_atom": 0.94}, "run_times": ["r²SCAN ground state and Kubo–Greenwood sums in our DFT code (100 atoms): 370 s on 16 vCPUs (AMD EPYC)."]}